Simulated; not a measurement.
{"formula": "CoGe(BO3)2", "space_group": "R-3", "property": "band gap", "method": {"name": "HSE06, without phonons or spin–orbit coupling", "program": "dft", "known_error": "In our tests on 44 magnetic insulators of 3d metals, HSE06 missed the measured gap, mostly an edge of absorption, by 0.7 eV on average, and was usually too wide."}, "notes": ["Excitations within a partly filled d shell can absorb light far below this gap.", "Coordinates of k are in the reciprocal axes of the conventional cell.", "The remaining notes are on the crystal's structure and ground state.", "r²SCAN+U can choose the wrong magnetic order, or give one to a crystal that really has none."], "caution": "The crystal's structure or ground state is in some doubt; see the notes after the results.", "values": {"band_gap_eV": 4.96, "gap_type": "direct", "valence_top_at": "zone-boundary point k = (0, 0.5, 1)", "conduction_bottom_at": "zone-boundary point k = (0, 0.5, 1)", "least_direct_gap_eV": 4.96, "sizes_of_the_largest_moments_within_atomic_spheres_μB": {"Co": 2.67}}, "structure": {"cell": {"a": 4.59, "c": 14.389}, "sites": [["Co", "3a", 0, 0, 0], ["Ge", "3b", 0, 0, 0.5], ["B", "6c", 0, 0, 0.2421], ["O", "18f", 0.0243, 0.3111, 0.2439]], "relaxed_in": "r²SCAN+U (U = 2.3 eV on Co)", "starting_structure": "a calculated one from the Alexandria database"}, "ground_state": {"method": "r²SCAN+U", "program": "dft", "energy_above_hull_meV_per_atom": 12, "band_gap_eV": 3.82, "magnetic_order": "ferromagnetic", "kind_of_order_is_decided_in_this_method": false}, "notes_on_the_results": {"notes": ["Both edges belong to the minority spin.", "The valence bands are as high at a point near k = (0.34, −0.15, 0.83), to within 0.01 eV.", "The remaining notes are on the crystal's structure and ground state.", "The magnetic order is undecided, since the lowest states are too close to rank with confidence."]}, "run_times": {"this_property": ["HSE06 single point with band energies (10 atoms, 4×4×4 k-mesh, bands at 1 k-point, spin-polarised): 17 s on 16 vCPUs (AMD EPYC)."]}}